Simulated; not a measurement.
{"formula": "FeNi4Al", "space_group": "C2/m", "property": "orbital make-up of the electronic states", "method": {"name": "r²SCAN, with Löwdin's projections of the states", "program": "our DFT code", "known_error": "In our tests on 61 crystals, our DFT code and VASP agreed within 0.05 eV on a centre and 1 point on a share nine times in ten, but another choice of orbitals often changes a share by 10 to 60% of itself, and typically moves a centre by 0.1 eV, or by 0.3 for an early metal's d and 0.7 for a metal's p."}, "notes": ["Our DFT code projects the states on free atoms' orbitals, made orthogonal by Löwdin's method, and our own script averages over energy, so counts and shares are approximate.", "A shell's centre is the mean energy of the middle 80% of its filled states, over all its element's atoms, and its marks are the means around their 10% and 90% points. Its count includes its share of the bonds, so a formally empty shell has one too.", "Energies are from the Fermi level, and states are counted down to −12 eV, or −17 for Al 3p. A shell may have gaps between its marks, so its centre is a mean and needn't be a level. Weight in a distant band can pull a mark far out, and the centre too.", "Densities of states are of both spins, and are converged to about 5%, except beside narrow peaks and in dips. Those at the Fermi level are averaged over about 0.1 eV, so beside a steep edge they take in its tail.", "The rest of the states lies in shells that aren't named, such as most elements' outer s, or in no orbital, as between the atoms. Most metals' empty p shells aren't projected on, so their neighbours' counts and shares take in part of that weight.", "The remaining notes are on the crystal's structure and ground state.", "r²SCAN puts the magnetic metals Cr, Fe and Co too low in energy beside many of their compounds, so one that has been made can seem unstable, most of all where that element is among its competing phases.", "r²SCAN can give a metal moments that are too large, or that the real one lacks, and can choose the wrong order."], "values": {"filled_shells": {"Fe 3d": {"electrons_per_atom": 6.6, "centre_eV": -3.33, "lower_mark_eV": -5.1, "upper_mark_eV": -1.0}, "Ni 3d": {"electrons_per_atom": 8.9, "centre_eV": -2.01, "lower_mark_eV": -3.9, "upper_mark_eV": -0.6}, "Al 3p": {"electrons_per_atom": 2.6, "centre_eV": -4.31, "lower_mark_eV": -7.6, "upper_mark_eV": -1.2}}, "states_at_the_fermi_level_per_eV_per_atom": 0.63, "mean_states_per_eV_per_atom_in_ranges_from_the_fermi_level": {"−1.5 to 0 eV": 1.65, "−0.3 to 0 eV": 0.89, "0 to 0.3 eV": 0.54, "0 to 1.5 eV": 0.6}, "shares_at_the_fermi_level_percent": {"Ni 3d": 67, "Fe 3d": 14, "Al 3p": 5, "the rest": 13}, "states_at_the_fermi_level_per_eV_per_atom_of_its_element": {"Fe 3d": 0.53, "Ni 3d": 0.63, "Al 3p": 0.2}}, "structure": {"cell": {"a": 8.405, "b": 2.611, "c": 6.621, "beta": 113.08}, "sites": [["Fe", "2a", 0, 0, 0], ["Ni", "4i", 0.3333, 0, 0.1657], ["Ni", "4i", 0.3362, 0, 0.6696], ["Al", "2c", 0, 0, 0.5]], "relaxed_in": "r²SCAN", "starting_structure": "a calculated one from the Alexandria database"}, "ground_state": {"method": "r²SCAN", "program": "our DFT code", "energy_above_hull_meV_per_atom": 86, "magnetic_order": "antiferromagnetic"}, "notes_on_the_results": {"notes": ["Within 1.5 eV of the Fermi level the density of states, per eV and atom and averaged over about 0.1 eV, is highest (2.35) at −0.90 eV. Within 1.5 eV of the Fermi level it is lowest (0.50) at +0.65 eV."]}, "run_times": {"this_property": ["Our DFT code, r²SCAN single point with density of states (12 atoms, 14×14×14 k-mesh, 26×26×26 k-mesh for the density of states, spin-polarised): 7.4 min on 16 vCPUs (AMD EPYC)."]}}